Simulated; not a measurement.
{"formula": "CsTlAl2Cl8", "space_group": "R-3", "property": "refractive index and optical absorption", "method": {"name": "r²SCAN+rVV10 by independent particles, moved to HSE06's gap, without excitons, local fields, phonons or spin–orbit coupling", "program": "dft", "known_error": "In our tests on 54 crystals with direct gaps over 1.2 eV, it missed the refractive index measured below the gap by 3% on average, while Abbe numbers were about a quarter too high, and absorption near the edge was often only half the measured."}, "notes": ["If p, d or f levels of Tl form a band edge, spin–orbit coupling mixes them, which can shrink the spread between polarisations.", "The onsets share the error of HSE06's gap. In our tests on ten halides of Tl or Pb, HSE06 without spin–orbit coupling missed the measured gap by 0.3 eV on average, either way.", "In our tests on five halides of Tl or Pb, HSE06's gap with the coupling was 0.4 to 1.0 eV narrower than the measured one.", "Coordinates of k are in the reciprocal axes of the conventional cell.", "The remaining notes are on the crystal's structure and ground state.", "Without spin–orbit coupling, the gap in r²SCAN+rVV10 of a halide of Tl or Pb is typically about 10% too narrow.", "With spin–orbit coupling a gap in r²SCAN+rVV10 is usually too narrow, so it needn't be nearer the real one than the gap without."], "caution": "Some of these results are doubtful; see the notes after them.", "values": {"refractive_index_at_long_wavelengths": 1.69, "electronic_permittivity": 2.85, "refractive_index_at_589_nm": 1.71, "birefringence_at_long_wavelengths": 0.003, "birefringence_at_589_nm": 0.004, "abbe_number": 41, "onset_of_direct_absorption_at_1_per_μm_eV": 5.97, "onset_above_band_gap_eV": 0.04, "onset_of_direct_absorption_at_10_per_μm_eV": 6.43, "direct_absorption_at_589_nm_per_μm": 0, "efficiency_of_an_ideal_solar_cell_0.5_μm_thick_by_direct_absorption_percent": 0.0}, "structure": {"cell": {"a": 6.704, "c": 27.842}, "sites": [["Cs", "3a", 0, 0, 0], ["Tl", "3b", 0, 0, 0.5], ["Al", "6c", 0, 0, 0.2561], ["Cl", "6c", 0, 0, 0.3331], ["Cl", "18f", 0.0046, 0.4031, 0.4365]], "relaxed_in": "r²SCAN+rVV10", "starting_structure": "a calculated one from the Alexandria database"}, "ground_state": {"method": "r²SCAN+rVV10", "program": "dft", "energy_above_hull_meV_per_atom": 10, "magnetic_order": "none"}, "notes_on_the_results": {"notes": ["Every transition is moved up by 0.65 eV, which makes the least direct gap 5.94 eV, as in HSE06. That is also its band gap, to within 0.02 eV.", "The transition across r²SCAN+rVV10's least direct gap, at the zone-boundary point k = (0, 0, 1.5), is allowed: its Kane energy 2|p|²/m is 1.50 eV, as a mean over polarisations (0.00 across c and 4.5 along c).", "Some polarisation reaches 1 per μm at 5.94 eV, and at 6.30 eV all of them do, a spread of 0.37 eV. By axis, it is first reached at 6.30 eV across c and 5.94 eV along c.", "Up to 13 eV, the mean ε₂, smoothed by 0.1 eV, has peaks of 3.1 at 6.7 eV, 2.3 at 7.3 eV, 3.4 at 9.4 eV and 4.4 at 10.5 eV.", "Spin–orbit coupling, which is left out, narrows the least direct gap by 0.37 eV, and may move the onsets by as much."]}, "run_times": {"this_property": ["HSE06 single point with band energies (12 atoms, 16 k-points, bands at 3 k-points): 15 s on 16 vCPUs (AMD EPYC).", "r²SCAN+rVV10 single point with independent-particle optics (12 atoms, 49 k-points, 106 bands, k·p interpolation between the k-points): 34 s on 4 vCPUs (AMD EPYC).", "r²SCAN+rVV10 single point with independent-particle optics (12 atoms, 49 k-points, 1 k-point for the optics, 35 empty bands): 34 s on 4 vCPUs (AMD EPYC).", "Together these used 8.5 vCPU-minutes."]}}